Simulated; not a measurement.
{"formula": "Ba2PdGe2", "space_group": "C2/m", "property": "optical response and colour of a metal", "method": {"name": "r²SCAN", "program": "dft", "known_error": "In our tests on 21 metals, its reflectance near 633 nm missed the measured one by 4 percentage points in the median, but by 19 to 28 in copper, TiN and AuAl₂, and in an earlier test by 38 in VN."}, "notes": ["The spectrum is that of independent particles, without local fields or spin–orbit coupling. The free electrons' damping isn't calculated, but taken as 0.1 eV. The transitions between bands are smeared by 0.1 eV, and their lifetimes, which would smooth peaks and dips, are left out.", "A reflectance is a flat surface's at normal incidence, and the colour is that of its mirror reflection in daylight. They and ε are means over polarisations. The film is free-standing and has that mean ε, and the sunlight is AM1.5G. The sphere is far smaller than the wavelength, and a value for a range is a mean over photon energy.", "The lowest plasmon is taken as the first energy at which ε₁ rises through zero with an ε₂ under 2, or under 5 if that zero is sharp. The strongest peak of energy loss can lie far higher. Over 8 eV ε₁ often grazes zero, so the plasmon can be many eV wide, and another zero could have counted. Its energy hasn't been tested against measurement."], "values": {"unscreened_plasma_energy_of_free_electrons_eV": 2.09, "least_unscreened_plasma_energy_over_polarisations_eV": 0.85, "polarisation_of_plasmon_and_onset": "in the direction in which the crystal conducts best", "lowest_plasmon_eV": 10.65, "interband_onset_eV": null, "reflectance_percent": {"450 nm": 37, "550 nm": 39, "633 nm": 44, "650 nm": 44}, "permittivity_at_633_nm": {"ε1": 1.9, "ε2": 11}, "interband_ε2": {"0.5 eV": 49, "0.75 eV": 21, "1 eV": 17, "1.25 eV": 16, "1.5 eV": 13, "2 eV": 11, "3 eV": 8.7, "5 eV": 5.4}, "colour_CIELAB": {"L*": 69, "a*": 5, "b*": 3, "C*": 6}, "sunlight_absorbed_by_an_opaque_piece_percent": 54, "daylight_through_a_10_nm_film_percent": 42, "width_of_hyperbolic_range_eV": 0.0, "absorption_of_a_small_sphere_in_water_um2_per_um3": {"400 to 700 nm": 20, "700 to 1350 nm": 7.2}, "mean_interband_ε2_from_800_to_2500_nm": 20}, "structure": {"cell": {"a": 12.124, "b": 4.617, "c": 11.488, "beta": 115.34}, "sites": [["Ba", "4i", 0.107, 0, 0.3952], ["Ba", "4i", 0.2816, 0, 0.8479], ["Pd", "4i", 0.445, 0, 0.1821], ["Ge", "4i", 0.0402, 0, 0.9201], ["Ge", "4i", 0.4071, 0, 0.3917]], "relaxed_in": "r²SCAN", "starting_structure": "a calculated one from the Open Quantum Materials Database"}, "ground_state": {"method": "r²SCAN", "program": "dft", "energy_above_hull_meV_per_atom": 81, "magnetic_order": "none"}, "notes_on_the_results": {"notes": ["The free electrons' plasma energy is 2.09 eV (2.7 along b, 2.3 at 3° from c and 0.9 nearly perpendicular to the bc plane). The plasmon is given for light polarised in the direction in which the crystal conducts best. That polarisation's ε₁ first rises through zero at 0.83 eV, but with an ε₂ of 21 that is too damped to count as a plasmon. The lowest zero that is sharp, or has little loss, is the plasmon at 10.65 eV.", "For light polarised in the direction in which the crystal conducts best, the ε₂ of the transitions between bands is already over 1 at 0.3 eV, the lowest energy that is looked at, so no onset is given. A clear window, in which it stays under 1 just above the plasmon, is looked for only where the plasmon lies under 5 eV.", "At 633 nm, by axis, ε is −1.9 + 11i at 12° from c, −0.37 + 11i along b and 7.9 + 11i at 38° from a. Depending on the polarisation, the reflectance runs from 38 to 48%, a contrast of 9 points by the unrounded values.", "The absorption of a small sphere of it in water has no strong, clear peak between 0.5 and 5 eV, but rises to 77 μm² per μm³ by 5 eV. The sphere's plasmon needs ε₁ near −3.5 and a small ε₂.", "From 0.3 eV, the lowest energy that is looked at, to 2.32 eV, ε₁ is negative for one polarisation and positive for another, and that is the widest of several such stretches. But to count as hyperbolic it has to be larger in size than ε₂ in both, and no such range is 0.05 eV wide. Within that stretch it comes nearest at 0.80 eV, where ε is −24 + 32i at 7° from c and 13 + 5.9i nearly perpendicular to the bc plane."]}, "run_times": {"this_property": ["r²SCAN single point with independent-particle optics (10 atoms, 240 k-points, 176 bands, k·p interpolation between the k-points): 39 s on 16 vCPUs (AMD EPYC)."]}}